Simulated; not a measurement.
{"formula": "SrV4O8", "space_group": "C2/m", "property": "refractive index and optical absorption", "method": {"name": "r²SCAN+U by independent particles, moved to HSE06's gap, without excitons, local fields, phonons or spin–orbit coupling", "program": "dft", "known_error": "We have no test on magnets, and in our tests on 54 other crystals with direct gaps over 1.2 eV, it missed the refractive index measured below the gap by 3% on average."}, "notes": ["HSE06 can hold up moments and open a false gap in a compound that is really a metal, as many with one d electron or a mixed valence are.", "The onsets share the error of HSE06's gap. In our tests on seven magnetic oxides of Ti or V, HSE06's gap was 0.9 to 2.2 eV wider than the measured one.", "Coordinates of k are in the reciprocal axes of the conventional cell.", "The remaining notes are on the crystal's structure and ground state.", "In our tests on oxides, the gap in r²SCAN with a U missed measured ones by 0.5 eV on average, and was about as often too wide as too narrow.", "r²SCAN+U can choose the wrong magnetic order, or give one to a crystal that really has none."], "caution": "Some of these results are doubtful; see the notes after them.", "values": {"refractive_index_at_long_wavelengths": 2.25, "electronic_permittivity": 5.08, "refractive_index_at_589_nm": 2.5, "refractive_index_at_589_nm_by_polarisation": {"along b": 2.0, "perpendicular to the ab plane": 1.92, "along a": 3.36}, "birefringence_at_long_wavelengths": 0.627, "birefringence_at_589_nm": 1.437, "abbe_number": null, "onset_of_direct_absorption_at_1_per_μm_eV": 1.75, "onset_above_band_gap_eV": 0.0, "onset_of_direct_absorption_at_10_per_μm_eV": 1.86, "direct_absorption_at_589_nm_per_μm": 12, "efficiency_of_an_ideal_solar_cell_0.5_μm_thick_by_direct_absorption_percent": 27.9}, "structure": {"cell": {"a": 10.041, "b": 5.935, "c": 7.797, "beta": 130.36}, "sites": [["Sr", "2a", 0, 0, 0], ["V", "4h", 0, 0.2411, 0.5], ["V", "4i", 0.2768, 0, 0.5356], ["O", "4i", 0.0113, 0, 0.3363], ["O", "4i", 0.5048, 0, 0.6776], ["O", "8j", 0.2409, 0.2434, 0.326]], "relaxed_in": "r²SCAN+U (U = 1 eV on V)", "starting_structure": "a calculated one from the Alexandria database"}, "ground_state": {"method": "r²SCAN+U", "program": "dft", "energy_above_hull_meV_per_atom": 86, "magnetic_order": "ferromagnetic", "kind_of_order_is_decided_in_this_method": false}, "notes_on_the_results": {"notes": ["Every transition is moved up by 1.18 eV, which makes the least direct gap 1.75 eV, as in HSE06. That is also its band gap.", "The transition across r²SCAN+U's least direct gap, at the zone-boundary point k = (1, 0, −1), is weak: its Kane energy 2|p|²/m is 0.17 eV, as a mean over polarisations. No transition at that point up to 3.0 eV higher has a mean Kane energy of 1 eV.", "Some polarisation reaches 1 per μm at 1.75 eV, and at 2.65 eV all of them do, a spread of 0.90 eV. The first polarisation lies along a and the last perpendicular to the ab plane, 88° apart.", "Up to 9 eV, the mean ε₂, smoothed, has peaks of 4.8 at 2.0 eV, 3.4 at 5.6 eV and 7.5 at 8.6 eV.", "Light of 589 nm lies above the direct gap, so the index there is the real part of a complex one, which we haven't tested and which can change fast with the wavelength. The mean index doesn't rise from 656 nm to 486, where it is 3.43 and 1.73, so it has no Abbe number.", "Sunlight (AM1.5G) offers 20.9 mA/cm² above the band gap of 1.75 eV, of which a film 500 nm thick on a mirror, with no reflection at its front, absorbs 20.8. With only the radiative loss of a perfect absorber with that gap, a film's efficiency would be 27.9%. That is as uncertain as the absorption near the edge.", "The shift exceeds the gap that it corrects, so the strength of the absorption near the edge is uncertain. Where that absorption is strong, the index is uncertain too, even at long wavelengths. In a magnet one shift for all transitions is crude, and those within an ion's own shell, which colour many such crystals, are missing.", "The remaining notes are on the crystal's structure and ground state.", "The magnetic order is undecided, since the lowest states are too close to rank with confidence."]}, "run_times": {"this_property": ["HSE06 single point with band energies (13 atoms, 45 k-points, bands at 9 k-points, spin-polarised): 63 s on 16 vCPUs (Intel Xeon).", "r²SCAN+U single point with independent-particle optics, 2 runs (13 atoms, 256 k-points, spin-polarised): 35 s (1 k-point for the optics, 43 empty bands) and 7.7 min (64 empty bands) on 16 vCPUs (AMD EPYC).", "Together these used 2.5 vCPU-hours."]}}